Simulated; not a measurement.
{"formula": "BiSc3(BO3)4", "space_group": "R32", "property": "effective masses", "method": {"name": "r²SCAN without spin–orbit coupling or phonons, as the bare bands' conductivity masses, averaged over each edge's carriers at 300 K", "program": "The DFT code and BoltzTraP2 26.3.1"}, "notes": ["A carrier's mass is the harmonic mean over directions.", "The distance to the next band is the least at one k-point, among the states within 0.1 eV of the edge.", "Spin–orbit coupling on its heavy atoms can change the masses markedly.", "Coordinates of k are in the reciprocal axes of the conventional cell.", "The remaining notes are on the crystal's structure and ground state.", "With spin–orbit coupling a gap in r²SCAN is usually too narrow, so it needn't be nearer the real one than the gap without."], "caution": "Some of these results are doubtful; see the notes after them.", "values": {"electron_mass_mₑ": 1.8, "electron_masses_by_direction_mₑ": {"in the ab plane": 2.1, "along c": 1.4}, "electron_density_of_states_mass_mₑ": 3.6, "effective_density_of_conduction_states_at_300_K_per_cm3": 1.7e+20, "conduction_bottom_at": "zone-boundary point k = (0.5, 0.5, 0)", "distance_to_the_next_conduction_band_eV": 0.26, "hole_mass_mₑ": 4.0, "hole_masses_by_direction_mₑ": {"in the ab plane": 3.0, "along c": 9.7}, "hole_density_of_states_mass_mₑ": 4.9, "effective_density_of_valence_states_at_300_K_per_cm3": 2.8e+20, "valence_top_at": "zone-boundary point k = (0, 1, 0.5)", "distance_to_the_next_valence_band_eV": 0.37}, "structure": {"cell": {"a": 9.813, "c": 7.91}, "sites": [["Bi", "3a", 0, 0, 0], ["Sc", "9d", 0.5478, 0, 0], ["B", "3b", 0, 0, 0.5], ["B", "9e", 0.4525, 0, 0.5], ["O", "9e", 0.5921, 0, 0.5], ["O", "9e", 0.8597, 0, 0.5], ["O", "18f", 0.019, 0.2108, 0.179]], "relaxed_in": "r²SCAN", "starting_structure": "a calculated one from the Alexandria database"}, "ground_state": {"method": "r²SCAN", "program": "dft", "energy_above_hull_meV_per_atom": 0, "magnetic_order": "none"}, "notes_on_the_results": {"notes": ["The remaining notes are on the crystal's structure and ground state.", "Without spin–orbit coupling, a wide gap in r²SCAN of an oxide of Bi is typically within about 10% of the measured edge of absorption."], "on_the_method": {"known_error": "We have no test on bands as narrow as its holes', whose masses depend strongly on the functional, and whose real carriers often hop as small polarons."}}, "run_times": {"this_property": ["r²SCAN single point with band energies (20 atoms, 54 k-points, bands at 40 k-points): 26 s on 4 vCPUs (AMD EPYC).", "r²SCAN single point with band energies, 4 runs (20 atoms, 54 k-points): from 15 s (bands at 70 k-points) to 28 s (bands at 320 k-points) on 16 vCPUs (AMD EPYC), summing to 96 s.", "BoltzTraP2, band interpolation and Boltzmann transport (20 atoms, 5 bands, 295 irreducible k-points): 7 s on 4 vCPUs (AMD EPYC).", "Together these used 28 vCPU-minutes."]}}